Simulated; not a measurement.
{"formula": "WTe2", "space_group": "P6_3/mmc", "property": "core-level shift in X-ray photoemission", "of": {"line": "W 4f", "reference": "tungsten, in space group 229"}, "method": {"name": "r²SCAN without spin–orbit coupling, with a core electron taken out of one atom in a supercell of 54 atoms, and the valence electrons relaxed (ΔSCF). Our own script subtracts the reference crystal's result", "program": "VASP 6.6.1, with our DFT code and pydefect 0.10.1 for a charged supercell's images", "known_error": "In our tests on 31 lines of mostly covalent crystals with a gap and no oxygen or halogen, it missed the measured shifts by 0.3 eV on average, usually too high, and by about 0.9 in diamond, AlN and ZnS, while in ionic oxides most shifts were about 1 eV too high."}, "notes": ["The hole leaves the supercell charged. The screening part includes a correction of +0.10 eV for its periodic images, with the electrons' permittivity of 8.2 to 17.6 that our DFT code gives in r²SCAN.", "Counted from the valence band's top, as the known error's measurements of such crystals are too, a shift tells as much of that top as of the atom's charge. Counted from the Fermi level, as most spectra are, the line would lie higher by up to that top's real distance from the conduction band. The top is r²SCAN's, whose error differs between kinds of state, so a small shift between two crystals with unlike tops may be the functional's.", "If the valence band's top is mainly of the p states of Te, spin–orbit coupling would raise it, and the shift with it, by tenths of an eV.", "A positive shift is a higher binding energy than the reference's. The initial-state part is from the level's depth in the ground state, and the screening part is positive where the hole is screened less well than in the reference. Satellites, vibrations and surfaces are left out.", "The level's depth is from the crystal's own cell, and the screening part from two runs of the supercell with the same settings, with the hole and without. There the hole's atom is a species of its own, and the others may have softer PAW files.", "The reference was calculated at its measured structure.", "The remaining notes are on the crystal's structure and ground state.", "A real form can lie above another if it is made at high pressure or temperature. DFT can also misrank two forms, as r²SCAN puts rutile above anatase, and hcp Co above bcc.", "Without spin–orbit coupling, a narrow gap in r²SCAN+rVV10 of a compound of Sb, Te, Hg or Tl can be too wide as well as too narrow.", "With spin–orbit coupling a gap in r²SCAN+rVV10 is usually too narrow, so it needn't be nearer the real one than the gap without."], "caution": "The crystal's structure or ground state is in some doubt; see the notes after the results.", "structure": {"cell": {"a": 3.539, "c": 14.212}, "sites": [["W", "2c", "1/3", "2/3", 0.25], ["Te", "4f", "1/3", "2/3", 0.6234]], "relaxed_in": "r²SCAN+rVV10", "starting_structure": "a calculated one from the Materials Project"}, "values": {"binding_energy_from_the_valence_band_top_eV": 31.37, "binding_energy_shift_eV": -0.03, "initial_state_part_eV": 0.05, "screening_part_eV": -0.08, "counted_from": "the valence band's top", "reference_counted_from": "the Fermi level"}, "ground_state": {"method": "r²SCAN+rVV10", "program": "our DFT code", "energy_above_hull_meV_per_atom": 30, "magnetic_order": "none"}, "notes_on_the_results": {"notes": ["The remaining notes are on the crystal's structure and ground state.", "The crystal lies 30 meV per atom above another structure of this formula, one from the Materials Project in space group Pmn2_1."]}, "run_times": {"this_property": ["Our DFT code, r²SCAN DFPT permittivity and Born charges with their ground state (6 atoms, 300 k-points, further k-points of its own for the field's response): 23 s on 16 vCPUs (AMD EPYC).", "pydefect, image-charge correction: 2 s on 4 vCPUs (AMD EPYC).", "Its runs, timed or not, include those on its reference."]}}